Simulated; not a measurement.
{"formula": "C6H8BaO10S2", "space_group": "P-1", "property": "effective masses", "method": {"name": "r²SCAN+rVV10 without spin–orbit coupling or phonons, as the bare bands' conductivity masses, averaged over each edge's carriers at 300 K", "program": "The DFT code and BoltzTraP2 26.3.1"}, "notes": ["A carrier's mass is the harmonic mean over directions.", "The distance to the next band is the least at one k-point, among the states within 0.1 eV of the edge.", "A density-of-states mass gives the effective density of states at 300 K, and can lie under the conductivity mass where a band isn't parabolic.", "Values are capped at 50 mₑ. A heavier mass is only rough, and the interpolation's noise can make it far too light.", "Coordinates of k are in the reciprocal axes of the conventional cell.", "The remaining notes are on the crystal's structure and ground state.", "The gap in r²SCAN+rVV10 is typically 20 to 30% too narrow, by our tests."], "caution": "Some of these results are doubtful; see the notes after them.", "structure": {"cell": {"a": 7.097, "b": 8.781, "c": 9.233, "alpha": 84.04, "beta": 87.76, "gamma": 85.09}, "sites": [["Ba", "2i", 0.2132, 0.2927, 0.0671], ["H", "2i", 0.1195, 0.0481, 0.4461], ["H", "2i", 0.0401, 0.9116, 0.1477], ["H", "2i", 0.1693, 0.0404, 0.8344], ["H", "2i", 0.1565, 0.2735, 0.4271], ["H", "2i", 0.1738, 0.4091, 0.6322], ["H", "2i", 0.2206, 0.0898, 0.5817], ["H", "2i", 0.348, 0.6686, 0.1085], ["H", "2i", 0.3967, 0.8512, 0.5532], ["C", "2i", 0.2251, 0.5005, 0.5567], ["C", "2i", 0.2339, 0.4859, 0.4082], ["C", "2i", 0.2786, 0.634, 0.607], ["C", "2i", 0.2891, 0.608, 0.3091], ["C", "2i", 0.3477, 0.7506, 0.5124], ["C", "2i", 0.3515, 0.7371, 0.3635], ["O", "2i", 0.0836, 0.1225, 0.8675], ["O", "2i", 0.1151, 0.1219, 0.5177], ["O", "2i", 0.124, 0.8061, 0.7986], ["O", "2i", 0.1471, 0.5317, 0.8617], ["O", "2i", 0.1878, 0.3602, 0.3509], ["O", "2i", 0.2588, 0.9978, 0.2143], ["O", "2i", 0.2774, 0.5905, 0.1661], ["O", "2i", 0.4309, 0.6701, 0.8534], ["O", "2i", 0.4284, 0.0392, 0.6851], ["O", "2i", 0.5026, 0.1788, 0.8887], ["S", "2i", 0.2456, 0.6632, 0.7929], ["S", "2i", 0.4272, 0.8907, 0.2432]], "relaxed_in": "r²SCAN+rVV10", "starting_structure": "a measured one from the Crystallography Open Database"}, "values": {"electron_mass_mₑ": 27, "electron_masses_by_direction_mₑ": {"at 13° from c": 15, "at 14° from the normal to the bc plane": 23, "at 2° from the normal to the ac plane": "over 50"}, "electron_density_of_states_mass_mₑ": 10, "effective_density_of_conduction_states_at_300_K_per_cm3": 8.2e+20, "conduction_bottom_at": "zone-boundary point k = (0, 0, 0.5)", "distance_to_the_next_conduction_band_eV": 0.29, "hole_mass_mₑ": 13, "hole_masses_by_direction_mₑ": {"along a": 5.4, "along c": 19, "normal to the ac plane": "over 50"}, "hole_density_of_states_mass_mₑ": 9.6, "effective_density_of_valence_states_at_300_K_per_cm3": 7.5e+20, "valence_top_at": "zone-boundary point k = (0.5, 0, 0.5)", "distance_to_the_next_valence_band_eV": 0.11}, "ground_state": {"method": "r²SCAN+rVV10", "program": "dft", "energy_above_hull_meV_per_atom": 148, "magnetic_order": "none"}, "notes_on_the_results": {"notes": ["Electrons, whose edge lies at the zone-boundary point k = (0, 0, 0.5): 15.3 mₑ at 13° from c, 23.3 at 14° from the normal to the bc plane and 230 at 2° from the normal to the ac plane, with a harmonic mean of 26.6. Their density-of-states mass, with all bands and valleys, is 10.2 mₑ. At the edge's own wavevector, the next band lies 0.36 eV higher. Among the states within 0.1 eV of the edge, that vertical distance falls to about 0.29 eV.", "Holes, whose edge lies at the zone-boundary point k = (0.5, 0, 0.5): 5.39 mₑ along a, 18.8 along c and 2000 normal to the ac plane, with a harmonic mean of 12.5. Their density-of-states mass, with all bands and valleys, is 9.59 mₑ. At the edge's own wavevector, the next band lies 0.33 eV lower. Among the states within 0.1 eV of the edge, that vertical distance falls to about 0.11 eV.", "The remaining notes are on the crystal's structure and ground state.", "The crystal's relaxation moved far from the starting structure."], "on_the_method": {"known_error": "We have no test on bands as narrow as its electrons' and holes', whose masses depend strongly on the functional, and whose real carriers often hop as small polarons."}}, "run_times": {"this_property": ["r²SCAN+rVV10 single point with band energies, 4 runs (54 atoms, 24 k-points): from 21 s (bands at 52 k-points) to 73 s (bands at 320 k-points) on 16 vCPUs (AMD EPYC), summing to 3.8 min.", "BoltzTraP2, band interpolation and Boltzmann transport (54 atoms, 5 bands, 252 irreducible k-points): 2 s on 4 vCPUs (AMD EPYC).", "Together these used 61 vCPU-minutes."]}}